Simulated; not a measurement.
{"series": "Responses to fields and strains: HfO2 with 2 X on cation sites and 1 anion vacancy, in a cell of 32 formula units, with the dopants in quasi-random arrangement 2, stress-free", "what_changes": "the element X", "about": "These values are gathered from the members' own records, and the series may have further members that aren't given here. A pair of members is compared in the methods that have both. The methods disagree on it if two put it in opposite orders, each by more than any stated margin, and it's otherwise too close to tell if one is within that margin. Signs are counted likewise. A percentage is null where the mean size is within the margin. Agreement between methods doesn't show that they're right.", "quantities": [{"quantity": "the polar phase's mean static permittivity", "methods_and_checks": ["DFT, for one domain at 0 K, from structures that the learned potential PET-MAD proposed. Each functional has its own relaxations. Against measurements, the static permittivity of stress-free cells in r²SCAN+rVV10 had errors of −31 to +145% (8 values) in HfO2 and its alloys and −11 to +27% (6 values) in ZrO2 and its alloys."], "members": [{"member": "Al", "r²SCAN+rVV10": 21.3, "r²SCAN": 22.5, "PBEsol": 22.6, "LDA": 21.2, "HSE06": 22.0}, {"member": "Y", "r²SCAN+rVV10": 21.3, "r²SCAN": 22.0, "PBEsol": 22.6, "LDA": 21.4, "HSE06": 21.2}, {"member": "La", "r²SCAN+rVV10": 23.7, "r²SCAN": 24.3, "PBEsol": 25.5, "LDA": 24.6, "HSE06": 23.6}], "agreement": {"margin": 0.2, "all methods": {"on_each_member's_sign": {"agree": 3, "disagree": 0}, "on_each_pair's_order": {"agree": 2, "disagree": 0, "too_close_to_tell": 1}}, "r²SCAN against r²SCAN+rVV10": {"on_each_member's_sign": {"agree": 3, "disagree": 0}, "on_each_pair's_order": {"agree": 2, "disagree": 0, "too_close_to_tell": 1}, "mean_difference": 0.833, "mean_absolute_difference_as_percent_of_the_mean_size": 3.8, "mean_absolute_difference_in_changes_between_members_as_percent_of_their_mean_size": 25.0}, "PBEsol against r²SCAN+rVV10": {"on_each_member's_sign": {"agree": 3, "disagree": 0}, "on_each_pair's_order": {"agree": 2, "disagree": 0, "too_close_to_tell": 1}, "mean_difference": 1.47, "mean_absolute_difference_as_percent_of_the_mean_size": 6.6, "mean_absolute_difference_in_changes_between_members_as_percent_of_their_mean_size": 20.8}, "LDA against r²SCAN+rVV10": {"on_each_member's_sign": {"agree": 3, "disagree": 0}, "on_each_pair's_order": {"agree": 2, "disagree": 0, "too_close_to_tell": 1}, "mean_difference": 0.3, "mean_absolute_difference_as_percent_of_the_mean_size": 1.7, "mean_absolute_difference_in_changes_between_members_as_percent_of_their_mean_size": 41.7}, "HSE06 against r²SCAN+rVV10": {"on_each_member's_sign": {"agree": 3, "disagree": 0}, "on_each_pair's_order": {"agree": 2, "disagree": 0, "too_close_to_tell": 1}, "mean_difference": 0.167, "mean_absolute_difference_as_percent_of_the_mean_size": 1.4, "mean_absolute_difference_in_changes_between_members_as_percent_of_their_mean_size": 33.3}}}, {"quantity": "the polar phase's e33, in C/m²", "methods_and_checks": ["DFT, for one domain at 0 K, from structures that the learned potential PET-MAD proposed. Each functional has its own relaxations. Signs are for an axis along the polarisation, as counted from the fluorite structure. This quantity wasn't checked against measurements in HfO2 or ZrO2."], "members": [{"member": "Al", "r²SCAN+rVV10": -1.87, "r²SCAN": -1.96, "PBEsol": -1.82, "LDA": -1.9, "HSE06": -2.06}, {"member": "Y", "r²SCAN+rVV10": -1.36, "r²SCAN": -1.23, "PBEsol": -1.27, "LDA": -1.41, "HSE06": -1.21}, {"member": "La", "r²SCAN+rVV10": -1.04, "r²SCAN": -0.91, "PBEsol": -0.96, "LDA": -1.04, "HSE06": -0.85}], "agreement": {"margin": 0.015, "all methods": {"on_each_member's_sign": {"agree": 3, "disagree": 0}, "on_each_pair's_order": {"agree": 3, "disagree": 0}}, "r²SCAN against r²SCAN+rVV10": {"on_each_member's_sign": {"agree": 3, "disagree": 0}, "on_each_pair's_order": {"agree": 3, "disagree": 0}, "mean_difference": 0.0567, "mean_absolute_difference_as_percent_of_the_mean_size": 8.2, "mean_absolute_difference_in_changes_between_members_as_percent_of_their_mean_size": 26.5}, "PBEsol against r²SCAN+rVV10": {"on_each_member's_sign": {"agree": 3, "disagree": 0}, "on_each_pair's_order": {"agree": 3, "disagree": 0}, "mean_difference": 0.0733, "mean_absolute_difference_as_percent_of_the_mean_size": 5.2, "mean_absolute_difference_in_changes_between_members_as_percent_of_their_mean_size": 4.8}, "LDA against r²SCAN+rVV10": {"on_each_member's_sign": {"agree": 3, "disagree": 0}, "on_each_pair's_order": {"agree": 3, "disagree": 0}, "mean_difference": -0.0267, "mean_absolute_difference_as_percent_of_the_mean_size": 1.9, "mean_absolute_difference_in_changes_between_members_as_percent_of_their_mean_size": 6.0}, "HSE06 against r²SCAN+rVV10": {"on_each_member's_sign": {"agree": 3, "disagree": 0}, "on_each_pair's_order": {"agree": 3, "disagree": 0}, "mean_difference": 0.05, "mean_absolute_difference_as_percent_of_the_mean_size": 12.4, "mean_absolute_difference_in_changes_between_members_as_percent_of_their_mean_size": 45.8}}}, {"quantity": "the polar phase's d33 with its plane clamped, in pm/V", "methods_and_checks": ["DFT, for one domain at 0 K, from structures that the learned potential PET-MAD proposed. Each functional has its own relaxations. Signs are for an axis along the polarisation, as counted from the fluorite structure. This quantity wasn't checked against measurements in HfO2 or ZrO2."], "members": [{"member": "Al", "r²SCAN+rVV10": -4.98, "r²SCAN": -5.32, "PBEsol": -5.1, "LDA": -5.15, "HSE06": -5.63}, {"member": "Y", "r²SCAN+rVV10": -3.43, "r²SCAN": -3.09, "PBEsol": -3.34, "LDA": -3.56, "HSE06": -3.0}, {"member": "La", "r²SCAN+rVV10": -2.63, "r²SCAN": -2.29, "PBEsol": -2.51, "LDA": -2.6, "HSE06": -2.07}], "agreement": {"margin": 0.05, "all methods": {"on_each_member's_sign": {"agree": 3, "disagree": 0}, "on_each_pair's_order": {"agree": 3, "disagree": 0}}, "r²SCAN against r²SCAN+rVV10": {"on_each_member's_sign": {"agree": 3, "disagree": 0}, "on_each_pair's_order": {"agree": 3, "disagree": 0}, "mean_difference": 0.113, "mean_absolute_difference_as_percent_of_the_mean_size": 9.2, "mean_absolute_difference_in_changes_between_members_as_percent_of_their_mean_size": 28.9}, "PBEsol against r²SCAN+rVV10": {"on_each_member's_sign": {"agree": 3, "disagree": 0}, "on_each_pair's_order": {"agree": 3, "disagree": 0}, "mean_difference": 0.03, "mean_absolute_difference_as_percent_of_the_mean_size": 3.0, "mean_absolute_difference_in_changes_between_members_as_percent_of_their_mean_size": 10.2}, "LDA against r²SCAN+rVV10": {"on_each_member's_sign": {"agree": 3, "disagree": 0}, "on_each_pair's_order": {"agree": 3, "disagree": 0}, "mean_difference": -0.09, "mean_absolute_difference_as_percent_of_the_mean_size": 3.0, "mean_absolute_difference_in_changes_between_members_as_percent_of_their_mean_size": 8.5}, "HSE06 against r²SCAN+rVV10": {"on_each_member's_sign": {"agree": 3, "disagree": 0}, "on_each_pair's_order": {"agree": 3, "disagree": 0}, "mean_difference": 0.113, "mean_absolute_difference_as_percent_of_the_mean_size": 14.9, "mean_absolute_difference_in_changes_between_members_as_percent_of_their_mean_size": 51.5}}}, {"quantity": "the tetragonal phase's mean static permittivity", "methods_and_checks": ["DFT, for one domain at 0 K, from structures that the learned potential PET-MAD proposed. Each functional has its own relaxations. Against measurements, the static permittivity of stress-free cells in r²SCAN+rVV10 had errors of −31 to +145% (8 values) in HfO2 and its alloys and −11 to +27% (6 values) in ZrO2 and its alloys."], "members": [{"member": "Al", "note": "In every method the tetragonal cell has distorted with the cell's own period, and only 46 to 50% of the Hf and Zr that could have eight bonds keep them. That can halve its permittivity.", "r²SCAN+rVV10": 32.5, "r²SCAN": 33.5, "PBEsol": 35.2, "LDA": 34.4, "HSE06": 32.5}, {"member": "Y", "note": "In r²SCAN and HSE06 the tetragonal cell has distorted with the cell's own period, and only 38 to 46% of the Hf and Zr that could have eight bonds keep them. That can halve its permittivity. The other methods are in a less distorted form. In r²SCAN+rVV10 the tetragonal cell would deform if it were wholly free, so its permittivity is only that of a held cell. The other methods weren't tested for that. The tetragonal phase's ions don't respond linearly to fields of ±1 MV/cm in r²SCAN+rVV10, so its linear values may hold only for much smaller ones.", "PBEsol": 153.6, "LDA": 53.3, "HSE06": 27.3}, {"member": "La", "note": "In every method the tetragonal cell has distorted with the cell's own period, and only 27 to 30% of the Hf and Zr that could have eight bonds keep them. That can halve its permittivity.", "r²SCAN+rVV10": 29.3, "r²SCAN": 46.9, "PBEsol": 36.3, "LDA": 41.2, "HSE06": 30.6}]}, {"quantity": "the monoclinic phase's mean static permittivity", "methods_and_checks": ["DFT, for one domain at 0 K, from structures that the learned potential PET-MAD proposed. Each functional has its own relaxations. Against measurements, the static permittivity of stress-free cells in r²SCAN+rVV10 had errors of −31 to +145% (8 values) in HfO2 and its alloys and −11 to +27% (6 values) in ZrO2 and its alloys."], "members": [{"member": "Al", "r²SCAN+rVV10": 17.2, "r²SCAN": 17.3, "PBEsol": 18.2, "LDA": 17.6, "HSE06": 16.6}, {"member": "Y", "r²SCAN+rVV10": 17.0, "r²SCAN": 17.4, "PBEsol": 17.9, "LDA": 17.1, "HSE06": 16.7}, {"member": "La", "r²SCAN+rVV10": 17.9, "r²SCAN": 18.4, "PBEsol": 18.9, "LDA": 18.0, "HSE06": 17.7}], "agreement": {"margin": 0.2, "all methods": {"on_each_member's_sign": {"agree": 3, "disagree": 0}, "on_each_pair's_order": {"agree": 2, "disagree": 0, "too_close_to_tell": 1}}, "r²SCAN against r²SCAN+rVV10": {"on_each_member's_sign": {"agree": 3, "disagree": 0}, "on_each_pair's_order": {"agree": 2, "disagree": 0, "too_close_to_tell": 1}, "mean_difference": 0.333, "mean_absolute_difference_as_percent_of_the_mean_size": 1.9, "mean_absolute_difference_in_changes_between_members_as_percent_of_their_mean_size": 44.4}, "PBEsol against r²SCAN+rVV10": {"on_each_member's_sign": {"agree": 3, "disagree": 0}, "on_each_pair's_order": {"agree": 2, "disagree": 0, "too_close_to_tell": 1}, "mean_difference": 0.967, "mean_absolute_difference_as_percent_of_the_mean_size": 5.6, "mean_absolute_difference_in_changes_between_members_as_percent_of_their_mean_size": 11.1}, "LDA against r²SCAN+rVV10": {"on_each_member's_sign": {"agree": 3, "disagree": 0}, "on_each_pair's_order": {"agree": 2, "disagree": 0, "too_close_to_tell": 1}, "mean_difference": 0.2, "mean_absolute_difference_as_percent_of_the_mean_size": 1.2, "mean_absolute_difference_in_changes_between_members_as_percent_of_their_mean_size": 33.3}, "HSE06 against r²SCAN+rVV10": {"on_each_member's_sign": {"agree": 3, "disagree": 0}, "on_each_pair's_order": {"agree": 2, "disagree": 0, "too_close_to_tell": 1}, "mean_difference": -0.367, "mean_absolute_difference_as_percent_of_the_mean_size": 2.1, "mean_absolute_difference_in_changes_between_members_as_percent_of_their_mean_size": 44.4}}}]}